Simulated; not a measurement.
{"formula": "Zn2In2S5", "space_group": "R3m", "property": "relaxed structure and ground state", "method": {"name": "BLYP", "program": "dft", "in_general": "The crystal is relaxed with density functional theory in a plane-wave PAW code, using BLYP, a GGA functional, with spin. DFT starts from a learned potential's guess (PET-MAD or PET-OMat) where that lies near the starting structure, and from the starting structure too where the guess goes far. A few collinear magnetic orders are tried wherever a moment survives, and the relaxation keeps the starting symmetry unless such an order lowers it. All this is at 0 K, for perfectly ordered crystals, without zero-point energy, spin–orbit coupling, a Hubbard U or long-range dispersion forces."}, "structure": {"cell": {"a": 3.997, "c": 47.89}, "sites": [["Zn", "3a", 0, 0, 0], ["Zn", "3a", 0, 0, 0.1715], ["In", "3a", 0, 0, 0.4056], ["In", "3a", 0, 0, 0.5872], ["S", "3a", 0, 0, 0.0941], ["S", "3a", 0, 0, 0.2267], ["S", "3a", 0, 0, 0.3524], ["S", "3a", 0, 0, 0.4926], ["S", "3a", 0, 0, 0.9526]], "relaxed_in": "BLYP", "starting_structure": "a calculated one from the Materials Project", "before_relaxation": {"space_group": "R3m", "cell": {"a": 3.922, "c": 46.897}, "sites": [["Zn", "3a", 0, 0, 0], ["Zn", "3a", 0, 0, 0.1711], ["In", "3a", 0, 0, 0.4051], ["In", "3a", 0, 0, 0.5868], ["S", "3a", 0, 0, 0.094], ["S", "3a", 0, 0, 0.2259], ["S", "3a", 0, 0, 0.3517], ["S", "3a", 0, 0, 0.4911], ["S", "3a", 0, 0, 0.9521]]}}, "values": {"volume_Å3_per_atom": 24.54, "density_g_per_cm3": 3.91, "formation_energy_eV_per_atom": -0.635, "band_gap_eV": 0.0, "magnetic_order": "none"}, "notes_on_the_results": {"notes": ["Relaxed Zn₂In₂S₅: space group R3m, 9 atoms in the primitive cell, 24.54 Å³ per atom, 3.91 g/cm³", "Neighbours: Zn1 and Zn2 have 4 S at 2.27 to 2.64 Å [ZnS₄ tetrahedron, uneven bonds, angles 104 to 114°]. In1 has 4 S (3 at 2.53 and 1 at 2.55 Å) [InS₄ tetrahedron, angles 104 to 114°]. In2 has 6 S (3 at 2.65 and 3 at 2.77 Å) [InS₆ octahedron, angles 85 to 98°]. S1 has 3 In at 2.53 Å. S2 has 1 Zn at 2.64 Å and 3 In at 2.65 Å. S3 has 3 Zn at 2.48 Å and 1 In at 2.55 Å. S4 has 3 Zn at 2.38 Å. S5 has 1 Zn at 2.27 Å and 3 In at 2.77 Å. The shortest Zn–Zn distance is 4.00 Å and In–In 4.00 Å.", "The strongest bonds, judged by their lengths, form layers, and the shortest contact between those is Zn–S at 3.71 Å.", "Formation energy: −0.635 eV per atom, from hcp Zn (space group P6_3/mmc), tetragonal In (space group I4/mmm) and orthorhombic S₈ (space group Fddd).", "Magnetism: no moments. No lower state came from starting with parallel spins.", "Band gap (BLYP): none, as the valence and conduction bands overlap, by at least 0.03 eV. The density of states at the Fermi level, averaged over about 0.1 eV, is 0.05 per eV per atom."]}, "run_times": {"this_calculation": ["BLYP single point, 4 runs (9 atoms): from 5 s (196 k-points, light settings) to 7 s (196 k-points, spin-polarised, light settings) on 4 vCPUs (AMD EPYC), summing to 25 s.", "BLYP relaxation (9 atoms, 200 k-points, 11 steps): 21 s on 4 vCPUs (AMD EPYC).", "BLYP relaxation (9 atoms, 512 k-points, 2 steps): 6 s on 16 vCPUs (AMD EPYC).", "BLYP single point with band energies, 3 runs (9 atoms, 200 k-points): from 8 s (bands at 25 k-points) to 20 s (bands at 148 k-points) on 4 vCPUs (AMD EPYC), summing to 37 s.", "BLYP single point with band energies (9 atoms, 200 k-points, bands at 439 k-points): 20 s on 16 vCPUs (Intel Xeon).", "Together these used 12 vCPU-minutes."]}}